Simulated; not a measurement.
{"formula": "SnGeF6", "space_group": "Fm-3m", "property": "surface energy and band edges", "of": {"face": "(1 0 0)", "termination": "F, with SnGeF4 at 1.80 Å beneath it as cut"}, "method": {"name": "r²SCAN on a slab, with HSE06 for the band edges that are marked so", "program": "dft", "known_error": "In our tests on ten faces, ionisation energies were on average 0.4 eV off in HSE06 and 0.8 in r²SCAN, and up to 1.1 and 1.7 too low (MgO), and seven faces' affinities 0.3 and 0.4 eV off on average, and up to 0.9 and 1.2; the surface energy is untested."}, "notes": ["The band edges are the crystal's own, and leave out the face's states in the gap.", "The cut breaks 5.7 Sn–F (2.38 Å) bonds per nm², for the two new faces together.", "The slab is bare and stoichiometric. A learned potential (PET-OMat) chose its cut and starting positions, from which r²SCAN relaxed it, with its middle held. A reconstruction may have been missed.", "The values leave out spin–orbit coupling.", "The remaining notes are on the crystal's structure and ground state.", "The gap of a halide in r²SCAN is typically 25 to 35% too narrow, by our tests."], "caution": "Some of these results are doubtful; see the notes after them.", "values": {"surface_energy_J_per_m2": 0.098, "ionisation_energy_eV": 8.09, "electron_affinity_eV": 3.95, "ionisation_energy_hse06_eV": 8.54, "electron_affinity_hse06_eV": 3.61, "gap_at_face_eV": 3.9, "filled_surface_states_above_valence_top_eV": 0.24, "tensile_surface_stress_averaged_over_directions_N_per_m": 0.8, "outer_atoms_move_out_from_slab_middle_A": {"F": -0.29}}, "structure": {"cell": {"a": 8.378}, "sites": [["Sn", "4a", 0, 0, 0], ["Ge", "4b", 0.5, 0.5, 0.5], ["F", "24e", 0.2845, 0, 0]], "relaxed_in": "r²SCAN", "starting_structure": "a calculated one, made by putting other elements into a structure from the Materials Project or the Crystallography Open Database and relaxing it with the learned potential PET-OMat", "slab": {"atoms": 40, "thickness_A": 20.9, "surface_cell": {"a": 5.92, "b": 5.92, "gamma": 90.0}}}, "ground_state": {"method": "r²SCAN", "program": "dft", "energy_above_hull_meV_per_atom": 51, "magnetic_order": "none"}, "notes_on_the_results": {"notes": ["The face is weakly bound and r²SCAN lacks long-range dispersion forces, so its surface energy may be too low.", "The remaining notes are on the crystal's structure and ground state.", "The crystal lies 51 meV per atom above another structure of this formula, one from Alexandria in space group C2/c."]}, "run_times": {"this_property": ["The learned potential PET-OMat, first guess at the structure, which DFT may not use (8 atoms): 9 s on 4 vCPUs (AMD EPYC).", "The learned potential PET-OMat, screening and relaxations of candidate slabs, 3 runs (at most 128 atoms): from 2.5 min (1 face) to 9.6 min (7 faces) on 16 vCPUs (AMD EPYC), summing to 15 min.", "r²SCAN relaxation in a fixed cell (24 atoms, 9 k-points, cell with vacuum, 5 steps): 23 s on 4 vCPUs (AMD EPYC).", "r²SCAN relaxation in a fixed cell, 5 runs (cell with vacuum): from 19 s (32 atoms, 6 k-points, 5 steps) to 72 s (80 atoms, 6 k-points, 8 steps) on 16 vCPUs (AMD EPYC), summing to 3.4 min.", "r²SCAN single point, 6 runs: from 7 s (8 atoms, 96 k-points) to 34 s (40 atoms, 16 k-points, cell with vacuum) on 4 vCPUs (AMD EPYC), summing to 92 s.", "r²SCAN single point, 5 runs (cell with vacuum): from 10 s (48 atoms, 6 k-points) to 40 s (80 atoms, 8 k-points) on 16 vCPUs (AMD EPYC), summing to 1.7 min.", "r²SCAN single point with band energies, 3 runs (cell with vacuum): from 22 s (40 atoms, 16 k-points, bands at 17 k-points) to 75 s (80 atoms, 8 k-points, bands at 18 k-points) on 16 vCPUs (AMD EPYC), summing to 2.7 min.", "r²SCAN single point with band energies (8 atoms, 4×4×4 k-mesh, bands at 1 k-point): 5 s on 4 vCPUs (AMD EPYC).", "HSE06 single point (8 atoms, 4×4×4 k-mesh): 10 s on 16 vCPUs (AMD EPYC).", "HSE06 single point, 2 runs (cell with vacuum): 20 s (24 atoms, 9 k-points) and 72 s (48 atoms, 6 k-points) on 16 vCPUs (AMD EPYC).", "Together these used 6.7 vCPU-hours.", "These runs were for 3 cuts of its faces together."]}}